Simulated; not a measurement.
{"formula": "CuGeSe3", "space_group": "C2/m", "property": "electric field gradients and quadrupole couplings", "method": {"name": "r²SCAN+rVV10", "program": "dft", "known_error": "In our tests on 74 crystals, 83 quadrupole couplings of various elements lay typically 10% from the measured ones, and within 25% four times in five, though small ones can be far off."}, "notes": ["The gradients are for atoms at rest. Vzz is the tensor's principal value of largest size. A coupling is the size of eQVzz/h, for the isotope's tabulated quadrupole moment Q (Stone, IAEA, INDC(NDS)-0833, 2021). A site's number counts its element's sites in the structure's order."], "caution": "Some of these results are doubtful; see the notes after them.", "structure": {"cell": {"a": 12.863, "b": 3.616, "c": 9.907, "beta": 95.34}, "sites": [["Cu", "4i", 0.1424, 0, 0.3988], ["Ge", "4i", 0.43, 0, 0.2212], ["Se", "4i", 0.1356, 0, 0.9173], ["Se", "4i", 0.3533, 0, 0.4342], ["Se", "4i", 0.3848, 0, 0.7621]], "relaxed_in": "r²SCAN+rVV10", "starting_structure": "a calculated one from the Alexandria database"}, "values": {"sites": {"Cu": {"Vzz_1e21_V_per_m2": -2.76, "asymmetry": 0.11, "Vzz_axis": "along a (towards a neighbouring Se)", "isotope": "63Cu", "quadrupole_coupling_size_MHz": 14.7, "highest_NQR_line_MHz": 7.36}, "Ge": {"Vzz_1e21_V_per_m2": -1.62, "asymmetry": 0.16, "isotope": "73Ge", "quadrupole_coupling_size_MHz": 7.66, "highest_NQR_line_MHz": 1.27}, "Se1": {"Vzz_1e21_V_per_m2": -41.7, "asymmetry": 0.24}, "Se2": {"Vzz_1e21_V_per_m2": 27.4, "asymmetry": 0.85}, "Se3": {"Vzz_1e21_V_per_m2": 21.1, "asymmetry": 0.81}}}, "ground_state": {"method": "r²SCAN+rVV10", "program": "dft", "energy_above_hull_meV_per_atom": 62, "magnetic_order": "none"}, "notes_on_the_results": {"notes": ["By Löwdin's projections, Cu's d orbitals hold 9.65 electrons, and dxy + dx²−y² − (dxz + dyz)/2 − dz² is −0.23, with z along the axis of Vzz. These counts move charge from anions to cations, so they compare only between sites with like neighbours, and to about 0.03 electron. A positive imbalance makes Vzz more positive, but uneven p orbitals, which aren't counted, often outweigh it.", "At Ge, Se1, Se2 and Se3, a coarser mesh of k-points may change the gradient by up to a quarter, or by 0.04 × 10²¹ V/m² where it is small.", "Where the asymmetry is near 1, Vzz's sign and axis say little."]}, "run_times": {"this_property": ["r²SCAN+rVV10 single point with electric field gradients, 2 runs (10 atoms): 28 s (960 k-points) and 52 s (1,800 k-points) on 16 vCPUs (AMD EPYC).", "r²SCAN+rVV10 single point (10 atoms, 400 k-points): 22 s on 16 vCPUs (AMD EPYC).", "Together these used 27 vCPU-minutes."]}}